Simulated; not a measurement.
{"formula": "Ag5VS4Cl2", "space_group": "Amm2", "property": "relaxed structure and formation energy", "method": {"name": "r²SCAN", "program": "dft", "known_error": "On compounds other than oxides and halides in our tests, it missed measured formation enthalpies by 0.06 eV per atom and volumes by 1.6% on average. Its competing phases and elements may have used any of our builds. Put on one zero, their energies agreed within 0.13 meV per atom in nine of ten, but about one magnetic run in fifty ended in another state."}, "notes": ["A learned potential took the relaxation's first steps, and DFT finished it. No distortion of lower symmetry was looked for, except any that an order of spins or orbitals brings, so the crystal may be unstable against one.", "The hull is built from a list of measured and predicted phases of these elements, in the same method. Most of those were relaxed by a learned potential and then loosely by DFT, which in a few left the potential's cell as it was.", "In our tests the cohesive energies of 22 transition metals missed by 0.4 eV per atom on average, and a compound carries its elements' errors in proportion.", "A label such as Ag1 counts that element's sites, in the structure's order.", "Our list of phases has no other structure of this formula, so none was compared.", "r²SCAN puts Cu's and Ag's filled d levels too high, so such a compound's gap is typically 0.6 to 1.1 eV too narrow, and can close."], "caution": "Some of these results are doubtful; see the notes after them.", "structure": {"cell": {"a": 7.333, "b": 11.368, "c": 6.237}, "sites": [["Ag", "2a", 0, 0, 0], ["Ag", "8f", 0.2898, 0.1813, 0.4903], ["V", "2b", 0.5, 0, 0.0601], ["S", "4c", 0.2589, 0, 0.2631], ["S", "4e", 0.5, 0.1538, 0.8526], ["Cl", "4d", 0, 0.1785, 0.7374]], "relaxed_in": "r²SCAN", "before_relaxation": {"source": "a calculated one, made by putting other elements into a structure from the Materials Project or the Crystallography Open Database and relaxing it with the learned potential PET-OMat", "space_group": "Amm2", "cell": {"a": 7.458, "b": 11.328, "c": 6.318}, "sites": [["Ag", "2a", 0, 0, 0], ["Ag", "8f", 0.293, 0.1772, 0.4937], ["V", "2b", 0.5, 0, 0.0566], ["S", "4c", 0.2592, 0, 0.2548], ["S", "4e", 0.5, 0.1561, 0.8511], ["Cl", "4d", 0, 0.1735, 0.7244]]}}, "values": {"formation_energy_eV_per_atom": -0.535, "energy_above_hull_meV_per_atom": 10, "cohesive_energy_eV_per_atom": 3.32, "band_gap_eV": 0.66, "gap_is_direct": true, "least_direct_gap_eV": 0.66, "density_g_per_cm3": 5.04, "volume_Å3_per_atom": 21.66, "magnetic_order": "none", "dimensions_of_bonding": 3, "is_polar": true, "nearest_neighbours_Å": {"V–S": 2.17, "Ag–S": 2.51, "Ag–Cl": 2.61}, "neighbours": {"Ag1": "2 S at 2.51 Å and 2 Cl at 2.61 Å [AgS₂Cl₂ tetrahedron, angles 98 to 114°]", "Ag2": "3 S (1 at 2.51, 1 at 2.57 and 1 at 2.75 Å), 2 Cl at 2.63 and 3.09 Å and 1 Ag at 3.08 Å", "V": "4 S (2 at 2.17 and 2 at 2.18 Å) [VS₄ tetrahedron]", "S1": "1 V at 2.17 Å and 3 Ag at 2.51 Å", "S2": "1 V at 2.18 Å and 4 Ag (2 at 2.57 and 2 at 2.75 Å)", "Cl": "5 Ag (1 at 2.61, 2 at 2.63 and 2 at 3.09 Å)"}, "shortest_distances_of_other_pairs_Å": {"Ag–V": 3.69}, "lowest_mixture_of_other_formulas": [{"formula": "Ag3VS4", "space_group": "Pmn2_1", "share_of_atoms": 0.667, "formation_energy_eV_per_atom": -0.497, "structure_is_from": "our own calculations"}, {"formula": "AgCl", "space_group": "Fm-3m", "share_of_atoms": 0.333, "formation_energy_eV_per_atom": -0.642, "structure_is_from": "the Materials Project"}], "energy_above_that_mixture_meV_per_atom": 10}, "notes_on_the_results": {"notes": ["With a gap as narrow as this crystal's, r²SCAN can put the wrong valley lowest, as it does in Ge.", "Through its 2 S and 2 Cl, Ag1 shares corners with 12 Ag (Ag–Cl/S–Ag 95 to 116°) and 2 V. Through its 3 S and 2 Cl, Ag2 shares edges with 4 Ag, and corners with 8 Ag (Ag–S/Cl–Ag 95 to 148°) and 3 V. Through its 4 S, V shares corners with 14 Ag.", "The formation energy is relative to fcc Ag, bcc V, orthorhombic S₈ and Cl₂ molecules.", "No lower state came from starting with parallel spins.", "The band gap is direct, at the zone-boundary point k = (0, 1, 0). Here k is in the reciprocal axes of the conventional cell."]}, "run_times": {"relaxation_and_ground_state": ["r²SCAN single point, 5 runs (12 atoms): from 19 s (48 k-points, light settings) to 40 s (192 k-points) on 4 vCPUs (Intel Xeon), summing to 2.4 min.", "r²SCAN relaxation (12 atoms, 72 k-points, 5 steps): 51 s on 4 vCPUs (Intel Xeon).", "r²SCAN single point with band energies (12 atoms, 90 k-points, bands at 106 k-points): 13 s on 16 vCPUs (AMD EPYC).", "r²SCAN single point with band energies (12 atoms, 90 k-points, bands at 4 k-points): 27 s on 4 vCPUs (Intel Xeon).", "Together these used 18 vCPU-minutes."]}}